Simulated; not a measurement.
{"formula": "CrMnB3", "space_group": "Cmcm", "property": "plasma frequency and Fermi velocity", "method": {"name": "r²SCAN", "program": "The DFT code and BoltzTraP2 26.3.1", "known_error": "In our tests on 28 metals, its plasma frequencies missed the measured ones by 13% in the median and were mostly too high, most of all in the magnets Fe and FeSn, at 1.7 and 2.6 times the measured."}, "notes": ["BoltzTraP2 interpolated the bands from 630 irreducible k-points. The sums over the Fermi surface are at 300 K, without spin–orbit coupling. The plasma frequency is Drude's, unscreened. All electrons are taken to have one mean free path λ, which isn't calculated. Correlations that make electrons heavier are left out.", "These are the figures of the magnetic order that is given, and can change much with that order.", "The remaining notes are on the crystal's structure and ground state.", "r²SCAN can give a metal moments that are too large, or that the real one lacks, and can choose the wrong order."], "caution": "The crystal's structure or ground state is in some doubt; see the notes after the results.", "structure": {"cell": {"a": 3.05, "b": 17.763, "c": 2.958}, "sites": [["Cr", "4c", 0, 0.0718, 0.25], ["Mn", "4c", 0, 0.7957, 0.25], ["B", "4c", 0, 0.3805, 0.25], ["B", "4c", 0, 0.4759, 0.25], ["B", "4c", 0, 0.6725, 0.25]], "relaxed_in": "r²SCAN", "starting_structure": "a calculated one from the Open Quantum Materials Database"}, "values": {"plasma_frequency_eV": 2.98, "rms_fermi_velocity_1e5_m_per_s": 2.78, "resistivity_times_mean_free_path_1e-16_ohm_m2": 16.9, "lowest_plasma_frequency_eV": 1.85, "highest_plasma_frequency_eV": 3.55, "resistivity_times_mean_free_path_along_best_axis_1e-16_ohm_m2": 11.9, "resistivity_times_mean_free_path_along_worst_axis_1e-16_ohm_m2": 40.5}, "ground_state": {"method": "r²SCAN", "program": "dft", "energy_above_hull_meV_per_atom": 0, "magnetic_order": "antiferromagnetic", "kind_of_order_is_decided_in_this_method": false}, "notes_on_the_results": {"notes": ["The plasma frequency is 3.55 eV along a, 3.25 along c and 1.85 along b, with a root mean square of 2.98. On their own k-mesh, these sums have 0.35 states per eV and atom at the Fermi level.", "The resistivity times λ is 11.9 × 10⁻¹⁶ Ω m² along a, 14.5 along c and 40.5 along b, with a harmonic mean of 16.9.", "The remaining notes are on the crystal's structure and ground state.", "The magnetic order is undecided, since the lowest states are too close to rank with confidence."]}, "run_times": {"this_property": ["r²SCAN single point with band energies, 6 runs (20 atoms, 528 k-points, spin-polarised): from 24 s (bands at 108 k-points) to 47 s (bands at 320 k-points) on 16 vCPUs (AMD EPYC), summing to 3.2 min.", "BoltzTraP2, band interpolation and Boltzmann transport, 3 runs (20 atoms, 18 bands): from 4 s (108 irreducible k-points) to 8 s (630 irreducible k-points) on 4 vCPUs (Intel Xeon), summing to 17 s.", "Together these used 53 vCPU-minutes."]}}